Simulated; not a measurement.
{"formula": "NaAgPuCl6", "space_group": "P-31c", "property": "magnetic ground state among collinear orders", "method": {"name": "r²SCAN+U (U = 1 eV on Pu)", "program": "dft", "known_error": "Our tests don't give its error for the magnetic order of a compound of Np or Pu, and it can choose the wrong order, or give one to a crystal that really has none."}, "notes": ["The moments are spins alone, and a site's is that within a sphere whose radius is about 0.4 of its atom's shortest bond.", "The values with spin–orbit coupling rest on a further run, with no atom moved and the spins started along c. All the others leave it out. A small change in an actinide's spin doesn't show that the coupling matters little.", "The moments on plutonium are the spins alone, without the orbital moment, which opposes the spin and is usually as large or larger. The real moments on plutonium, and their order, may be quite different, or they may vanish."], "caution": "Some of these results are doubtful; see the notes after them.", "values": {"magnetic_order": "ferromagnetic", "kind_of_order_is_decided_in_this_method": false, "net_moment_μB_per_formula_unit": 4.0, "magnetisation_T": 0.19, "site_moments_μB": {"Ag": -0.03, "Pu": 3.91}, "with_spin_orbit": {"sizes_of_spin_moments_μB": {"Pu": 3.72}, "net_spin_moment_μB_per_formula_unit": 3.86}, "without_it_on_the_same_k_points": {"sizes_of_spin_moments_μB": {"Pu": 3.91}, "net_spin_moment_μB_per_formula_unit": 4.0}, "list_of_orders": [{"order": "parallel spins", "energy_meV_per_magnetic_atom": 0}, {"order": "spins opposed in none of the Pu–Pu pairs at 6.80 Å, none at 6.86 Å and half at 7.10 Å", "energy_meV_per_magnetic_atom": 0.1}, {"order": "spins opposed in none of the Pu–Pu pairs at 6.80 Å, none at 6.86 Å and all at 7.10 Å", "energy_meV_per_magnetic_atom": 0.2}, {"order": "spins opposed in all of the Pu–Pu pairs at 6.80 Å, half at 6.86 Å and all at 7.10 Å", "energy_meV_per_magnetic_atom": 0.5}]}, "structure": {"cell": {"a": 6.838, "c": 11.864}, "sites": [["Na", "2c", "1/3", "2/3", 0.25], ["Ag", "2b", 0, 0, 0], ["Pu", "2d", "2/3", "1/3", 0.25], ["Cl", "12i", 0.0186, 0.3476, 0.6263]], "relaxed_in": "r²SCAN+U (U = 1 eV on Pu)", "starting_structure": "a calculated one from the Alexandria database"}, "ground_state": {"method": "r²SCAN+U", "program": "dft", "energy_above_hull_meV_per_atom": 7}, "notes_on_the_results": {"notes": ["By their coarse meshes of k-points, the list's energies can be several meV off.", "The lowest orders that were compared lie within 1 meV per magnetic atom of each other, so in this method the crystal would order only below about 10 K, if at all, unless other pairs of spins couple more strongly.", "The magnetic order is undecided, since the lowest states are too close to rank with confidence. One of them has opposed spins and no net moment, and the values are for another.", "This is the lowest state found from 11 collinear starts. The list's distances and energies, per Pu, are from rougher runs with fewer k-points, on the structure relaxed from parallel spins. The list leaves out further states, from +0.5 up.", "An order of the f orbitals strains the crystal by up to 0.7% and shifts atoms by up to 0.05 Å, which is averaged out in the structure that is given.", "The electrons with a U may settle in several states, and this is the lowest that a search found in this cell. The orbitals with a U have less symmetry than the starting structure, and the atoms were free to follow. A run that starts from free atoms' orbitals, with high parallel spins, ends instead in another insulating state. That lies 25 meV per atom above the lowest state that a search of the orbitals finds, with both on a starting guess that a learned potential had relaxed and DFT hadn't."]}}